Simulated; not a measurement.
{"formula": "Ba2Pu2O7", "space_group": "Imma", "property": "magnetic ground state among collinear orders", "method": {"name": "r²SCAN", "program": "dft", "known_error": "On compounds of Ce, Yb and the actinides in our tests, it told rightly whether a magnet has a net moment or is an antiferromagnet in 29 of 41, and gave moments to 30 of 43 that have no magnetic order."}, "notes": ["The moments are spins alone, and a site's is that within a sphere whose radius is about 0.4 of its atom's shortest bond.", "A label such as Pu1 counts that element's sites, in the structure's order.", "The values with spin–orbit coupling rest on a further run, with no atom moved and the spins started along c. All the others leave it out. A small change in an actinide's spin doesn't show that the coupling matters little.", "A partly filled 5f shell has several states in r²SCAN, and a calculation can end in one that is up to 0.1 eV per atom above the lowest, with another gap and another ranking of the magnetic orders.", "The moments on plutonium are the spins alone, without the orbital moment, which opposes the spin and is usually as large or larger. The real moments on plutonium, and their order, may be quite different, or they may vanish.", "r²SCAN puts the filled 5f levels of plutonium too high and the empty ones too low, so the real gap may be much wider than r²SCAN's, as it was by 1.5 to 2 eV in our tests of three dioxides."], "caution": "Some of these results are doubtful; see the notes after them.", "structure": {"cell": {"a": 8.157, "b": 11.217, "c": 8.142}, "sites": [["Ba", "4a", 0, 0, 0], ["Ba", "4c", 0.25, 0.25, 0.25], ["Pu", "4b", 0, 0, 0.5], ["Pu", "4d", 0.25, 0.25, 0.75], ["O", "4e", 0, 0.25, 0.8398], ["O", "8h", 0, 0.0933, 0.2872], ["O", "16j", 0.2066, 0.1189, 0.5662]], "relaxed_in": "r²SCAN", "starting_structure": "a calculated one from the Alexandria database"}, "values": {"magnetic_order": "antiferromagnetic", "kind_of_order_is_decided_in_this_method": true, "net_moment_μB_per_formula_unit": 0.0, "site_moments_μB": {"Pu1": [2.69, -2.69], "Pu2": [2.73, -2.73], "O1": [0.05, -0.05, 0.0], "O2": [0.08, -0.08], "O3": [0.05, -0.05, 0.0]}, "with_spin_orbit": {"sizes_of_spin_moments_μB": {"Pu": 2.52}}, "without_it_on_the_same_k_points": {"sizes_of_spin_moments_μB": {"Pu": 2.71}}, "list_of_orders": [{"order": "the ground state's order (spins opposed in 1/4 of the Pu1–Pu2 pairs at 4.03 Å, half of the Pu2–Pu2 pairs at 4.05 Å and half of the Pu1–Pu1 pairs at 5.63 Å)", "energy_meV_per_magnetic_atom": -68}, {"order": "spins opposed in half of the Pu1–Pu2 pairs at 4.03 Å, all of the Pu2–Pu2 pairs at 4.05 Å and all of the Pu1–Pu1 pairs at 5.63 Å", "energy_meV_per_magnetic_atom": -64}, {"order": "spins opposed in half of the Pu1–Pu2 pairs at 4.03 Å, all of the Pu2–Pu2 pairs at 4.05 Å and none of the Pu1–Pu1 pairs at 5.63 Å", "energy_meV_per_magnetic_atom": -63}, {"order": "spins opposed in all of the Pu1–Pu2 pairs at 4.03 Å, none of the Pu2–Pu2 pairs at 4.05 Å and none of the Pu1–Pu1 pairs at 5.63 Å", "energy_meV_per_magnetic_atom": -4.1}, {"order": "parallel spins", "energy_meV_per_magnetic_atom": 0}]}, "ground_state": {"method": "r²SCAN", "program": "dft", "energy_above_hull_meV_per_atom": 8}, "notes_on_the_results": {"notes": ["By their coarse meshes of k-points, the list's energies can be several meV off.", "Spins are opposed in 1/4 of the Pu1–Pu2 pairs at 4.02 Å and in half of the Pu2–Pu2 pairs at 4.08 Å. The spins form (110) layers 3.3 Å apart, two up and two down. The pairs that O bridges at over 140° are Pu–O–Pu at 4.08 Å (141°), half opposed.", "This is the lowest state found from 12 collinear starts. The list's distances and energies, per Pu, are from rougher runs with fewer k-points, on the structure relaxed from parallel spins. With the two compared states relaxed and with the full k-points, this state lies 16.0 meV per Pu below parallel spins. The list leaves out further states, from −59 up.", "In its magnetic order, a distortion shifts atoms by up to 0.01 Å, which is averaged out in the structure that is given.", "The list's differences are far larger than the final runs', so its states probably have other fillings of the orbitals, and those differences aren't couplings of the spins."]}}